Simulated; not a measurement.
{"formula": "LuFePoO6", "space_group": "P-31c", "property": "effective masses", "method": {"name": "r²SCAN+U without spin–orbit coupling or phonons, as the bare bands' conductivity masses, averaged over each edge's carriers at 300 K", "program": "The DFT code and BoltzTraP2 26.3.1"}, "notes": ["A carrier's mass is the harmonic mean over directions.", "The distance to the next band is the least at one k-point, among the states within 0.1 eV of the edge.", "The masses are averaged over magnetic domains.", "Spin–orbit coupling on its heavy atoms can change the masses markedly.", "r²SCAN puts lutetium's filled 4f level too high, so it may form the valence top here or mix into it, where a real crystal's doesn't.", "The moments are held in their order, which a real crystal may have lost at 300 K. Another order, even of nearly the same energy, can halve or double a heavy mass.", "These masses can depend strongly on the U, and with the same U two codes differed by a quarter in one of our tests. Real carriers in such a crystal may hop as small polarons, which are left out.", "The remaining notes are on the crystal's structure and ground state.", "Nearly all the compounds of Po from which the hull is built are copies of like elements' compounds, so a missing competing phase is likelier than usual.", "In our tests on oxides, the gap in r²SCAN with a U missed measured ones by 0.5 eV on average, and was about as often too wide as too narrow.", "r²SCAN+U can choose the wrong magnetic order, or give one to a crystal that really has none."], "caution": "Some of these results are doubtful; see the notes after them.", "values": {"electron_mass_mₑ": 0.7, "electron_masses_by_direction_mₑ": {"in the ab plane": 0.62, "along c": 0.95}, "electron_density_of_states_mass_mₑ": 0.65, "effective_density_of_conduction_states_at_300_K_per_cm3": 1.3e+19, "distance_to_the_next_conduction_band_of_its_spin_eV": 0.09, "hole_mass_mₑ": 9.7, "hole_masses_by_direction_mₑ": {"in the ab plane": 8.0, "along c": 18}, "hole_density_of_states_mass_mₑ": 11, "effective_density_of_valence_states_at_300_K_per_cm3": 9e+20, "distance_to_the_next_valence_band_of_its_spin_eV": 0.0}, "structure": {"cell": {"a": 5.266, "c": 9.554}, "sites": [["Lu", "2b", 0, 0, 0], ["Fe", "2c", "1/3", "2/3", 0.25], ["Po", "2d", "2/3", "1/3", 0.25], ["O", "12i", -0.0021, 0.3506, 0.6342]], "relaxed_in": "r²SCAN+U (U = 2.5 eV on Fe)", "starting_structure": "a guess, made by putting other elements into another crystal's structure, with its cell estimated from like compounds, by learned potentials and a fit to DFT's volumes"}, "ground_state": {"method": "r²SCAN+U", "program": "dft", "energy_above_hull_meV_per_atom": 70, "magnetic_order": "antiferromagnetic"}, "notes_on_the_results": {"notes": ["The magnetic cell is twice as large as the crystal's primitive cell. That folds the bands, so the next band can be the same one, brought from another wavevector."], "on_the_method": {"known_error": "We have no test on magnets or on bands as narrow as its holes', whose masses depend strongly on the functional and the U, and whose real carriers often hop as small polarons."}}, "run_times": {"this_property": ["r²SCAN+U single point with band energies, 9 runs (36 atoms, 96 k-points, spin-polarised): from 87 s (bands at 1 k-point) to 5.3 min (bands at 160 k-points) on 16 vCPUs (Intel Xeon), summing to 31 min.", "BoltzTraP2, band interpolation and Boltzmann transport (36 atoms, 22 bands, 389 irreducible k-points): 9 s on 4 vCPUs (AMD EPYC).", "Together these used 8.4 vCPU-hours."]}}